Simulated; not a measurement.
{"formula": "P2TeS8", "space_group": "C2/m", "property": "spin–orbit splittings at the band edges", "method": {"name": "r²SCAN with spin–orbit coupling", "program": "dft", "known_error": "In our tests on 11 semiconductors with no atom heavier than tellurium, r²SCAN's split-off energies were typically 5% under the measured ones (in Carrier and Wei, arXiv:cond-mat/0403409), while its gaps are usually too narrow, and its spin splittings have had only one test against measurement (Sakano et al., arXiv:1205.3005)."}, "notes": ["The bands, and so the gap, were made self-consistent with spin–orbit coupling, with no atom moved.", "The crystal has an inversion, which with time reversal keeps every level twofold, so no band's spins are split.", "Coordinates of k are in the reciprocal axes of the conventional cell.", "The remaining notes are on the crystal's structure and ground state.", "Without spin–orbit coupling, a narrow gap in r²SCAN+rVV10 of a compound of Sb, Te, Hg or Tl can be too wide as well as too narrow."], "structure": {"cell": {"a": 9.476, "b": 10.61, "c": 6.065, "beta": 108.35}, "sites": [["P", "4i", 0.2344, 0, 0.6961], ["Te", "2a", 0, 0, 0], ["S", "4i", 0.2465, 0, 0.3669], ["S", "4i", 0.4704, 0, 0.8163], ["S", "8j", 0.1445, 0.1547, 0.7939]], "relaxed_in": "r²SCAN+rVV10", "starting_structure": "a calculated one from the Alexandria database"}, "values": {"r²SCAN_gap_without_the_coupling_eV": 1.05, "r²SCAN_gap_with_the_coupling_eV": 1.0, "valence_top_at": "zone-boundary point k = (0, 0, 0.5)", "conduction_bottom_at": "zone-boundary point k = (1, 0, −0.5)", "valence_spin_splitting_meV": 0, "valence_spin_splitting_coefficient_α_eV_Å": 0, "conduction_spin_splitting_meV": 0, "conduction_spin_splitting_coefficient_α_eV_Å": 0}, "ground_state": {"method": "r²SCAN+rVV10", "program": "dft", "energy_above_hull_meV_per_atom": 87, "magnetic_order": "none"}, "notes_on_the_results": {"notes": ["Without the coupling, neither edge is a threefold level that lies clear of the other bands, so no split-off energy is given."]}, "run_times": {"this_property": ["r²SCAN single point, 2 runs (11 atoms): 9 s (36 k-points) and 19 s (144 k-points) on 4 vCPUs (AMD EPYC).", "r²SCAN single point with band energies (11 atoms, 36 k-points, bands at 93 k-points): 7 s on 16 vCPUs (AMD EPYC).", "r²SCAN single point with band energies (11 atoms, 36 k-points, bands at 21 k-points): 14 s on 4 vCPUs (AMD EPYC).", "r²SCAN+SOC single point with band energies (11 atoms, 36 k-points, with a search for the band edges over many further k-points): 19 s on 16 vCPUs (AMD EPYC).", "Together these used 9.7 vCPU-minutes."]}}